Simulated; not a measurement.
{"formula": "CaPdAl", "space_group": "Pbcm", "property": "surface energy and work function", "of": {"face": "(0 1 0)", "terminations": ["Ca, with Pd at 0.59 Å beneath it as cut", "2 Al, with Ca at 1.18 Å beneath it as cut"]}, "method": {"name": "r²SCAN on a slab", "program": "dft", "known_error": "In our r²SCAN tests, work functions were 0.2 eV too low on average and up to 0.7 (37 faces of 16 crystals), and five elements' mean surface energies within 21% of measurement; compounds' are untested."}, "notes": ["The surface stress is rough: in our test on one face of a metal, it went from 0.8 to 1.9 N/m with the mesh and the thickness.", "The cut breaks 18.8 Ca–Al (3.23 to 3.55 Å), 12.6 Pd–Al (2.57 to 2.62 Å), 6.3 Ca–Ca (3.66 Å) and 6.3 Ca–Pd (3.25 Å) bonds per nm², for the two new faces together.", "The slab's two sides differ, so its energy and stress are their means, and any pair of numbers is in the order of the terminations.", "The slab is bare and stoichiometric. A learned potential (PET-OMat) chose its cut and starting positions, from which r²SCAN relaxed it, with its middle held. A reconstruction may have been missed, and no other thickness was tried."], "values": {"mean_surface_energy_J_per_m2": 1.26, "work_function_eV": [2.85, 4.09], "mean_tensile_surface_stress_averaged_over_directions_N_per_m": 0.5, "outer_atoms_move_out_from_slab_middle_A": [{"Ca": 0.03}, {"Al": -0.18}]}, "structure": {"cell": {"a": 5.707, "b": 7.859, "c": 5.579}, "sites": [["Ca", "4d", 0.137, 0.0993, 0.25], ["Pd", "4d", 0.3729, 0.476, 0.25], ["Al", "4c", 0.6044, 0.25, 0]], "relaxed_in": "r²SCAN", "starting_structure": "a calculated one from the Materials Project", "slab": {"atoms": 24, "thickness_A": 15.7, "surface_cell": {"a": 5.58, "b": 5.71, "gamma": 90.0}}}, "ground_state": {"method": "r²SCAN", "program": "dft", "energy_above_hull_meV_per_atom": 0, "magnetic_order": "none"}, "notes_on_the_results": {"notes": ["Another cut of this face gives 1.24 J/m²."]}, "run_times": {"this_property": ["The learned potential PET-OMat, first guess at the structure, which DFT may not use (12 atoms): 7 s on 4 vCPUs (AMD EPYC).", "The learned potential PET-OMat, screening and relaxations of candidate slabs, 3 runs (at most 112 atoms): from 35 s (1 face) to 3.2 min (12 faces) on 16 vCPUs (AMD EPYC), summing to 4.5 min.", "r²SCAN relaxation in a fixed cell, 5 runs (cell with vacuum): from 22 s (24 atoms, 35 k-points, 4 steps) to 1.9 min (48 atoms, 28 k-points, 4 steps) on 16 vCPUs (AMD EPYC), summing to 5.3 min.", "r²SCAN single point, 2 runs: 40 s (12 atoms, 840 k-points) and 1.9 min (24 atoms, 70 k-points, cell with vacuum) on 4 vCPUs.", "r²SCAN single point, 8 runs: from 17 s (12 atoms, 840 k-points) to 1.8 min (48 atoms, 50 k-points, cell with vacuum) on 16 vCPUs (AMD EPYC), summing to 6.1 min.", "Together these used 4.4 vCPU-hours.", "These runs were for 5 cuts of its faces together."]}}